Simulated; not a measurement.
{"formula": "Y6GaTe3S2", "space_group": "C2/m", "property": "relaxed structure and formation energy", "method": {"name": "r²SCAN+rVV10", "program": "dft"}, "notes": ["A learned potential took the relaxation's first steps, and DFT finished it. No distortion of lower symmetry was looked for, except any that an order of spins or orbitals brings, so the crystal may be unstable against one.", "The values with spin–orbit coupling rest on a further run, with no atom moved. All the others leave it out.", "The hull is built from a list of measured and predicted phases of these elements, in the same method. Most of those were relaxed by a learned potential and then loosely by DFT, which in a few left the potential's cell as it was.", "In our tests the cohesive energies of 22 transition metals missed by 0.4 eV per atom on average, and a compound carries its elements' errors in proportion.", "The states at the Fermi level are averaged over about 0.1 eV.", "A label such as Y1 counts that element's sites, in the structure's order.", "Our list of phases has no other structure of this formula, so none was compared."], "values": {"formation_energy_eV_per_atom": -1.72, "energy_above_hull_meV_per_atom": 13, "cohesive_energy_eV_per_atom": 5.28, "band_gap_eV": 0.0, "states_at_fermi_level_per_eV_per_atom": 0.39, "unenhanced_sommerfeld_coefficient_mJ_per_K2_per_mol_of_atoms": 0.92, "density_g_per_cm3": 5.65, "volume_Å3_per_atom": 25.72, "magnetic_order": "none", "formation_energy_with_spin_orbit_eV_per_atom": -1.716, "band_gap_with_spin_orbit_eV": 0.0, "states_at_fermi_level_with_spin_orbit_per_eV_per_atom": 0.39, "dimensions_of_bonding": 3, "is_polar": false, "nearest_neighbours_Å": {"Y–Ga": 2.81, "Y–S": 2.81, "Y–Te": 3.1}, "neighbours": {"Y1": "1 Ga at 2.81 Å, 2 S at 2.81 Å and 3 Te at 3.11 Å", "Y2": "1 Ga at 2.81 Å, 2 S at 2.82 Å and 3 Te (1 at 3.10 and 2 at 3.11 Å)", "Ga": "6 Y at 2.81 Å [octahedron, angles 86 to 94°]", "Te1": "6 Y at 3.11 Å", "Te2": "6 Y (2 at 3.10 and 4 at 3.11 Å)", "S": "6 Y (2 at 2.81 and 4 at 2.82 Å)"}, "shortest_distances_of_other_pairs_Å": {"Y–Y": 3.83}, "lowest_mixture_of_other_formulas": [{"formula": "Y6GaTe5", "space_group": "C2/m", "share_of_atoms": 0.5, "formation_energy_eV_per_atom": -1.497, "structure_is_from": "Alexandria"}, {"formula": "Y4GaS3", "space_group": "I4/mmm", "share_of_atoms": 0.333, "formation_energy_eV_per_atom": -1.961, "structure_is_from": "Alexandria"}, {"formula": "Y2TeS", "space_group": "P6_3/mmc", "share_of_atoms": 0.167, "formation_energy_eV_per_atom": -1.982, "structure_is_by_analogy": true}], "energy_above_that_mixture_meV_per_atom": 13}, "structure": {"cell": {"a": 7.138, "b": 12.339, "c": 7.398, "beta": 108.67}, "sites": [["Y", "4i", 0.2613, 0, 0.7857], ["Y", "8j", 0.2379, 0.1666, 0.2151], ["Ga", "2a", 0, 0, 0], ["Te", "2d", 0, 0.5, 0.5], ["Te", "4h", 0, 0.1669, 0.5], ["S", "4g", 0, 0.3337, 0]], "relaxed_in": "r²SCAN+rVV10", "before_relaxation": {"source": "a calculated one from the Alexandria database", "space_group": "C2/m", "cell": {"a": 7.169, "b": 12.39, "c": 7.458, "beta": 108.61}, "sites": [["Y", "4i", 0.2637, 0, 0.7871], ["Y", "8j", 0.2384, 0.1673, 0.2146], ["Ga", "2a", 0, 0, 0], ["Te", "2d", 0, 0.5, 0.5], ["Te", "4h", 0, 0.1661, 0.5], ["S", "4g", 0, 0.3333, 0]]}}, "notes_on_the_results": {"notes": ["Through its 3 Te and 2 S, each Y shares edges with 8 Y, and corners with 9 Y (Y–S/Te–Y 83 to 180°). That count leaves out Ga.", "The formation energy is relative to hcp Y (ferromagnetic in r²SCAN+rVV10, unlike the real metal; the moments lower that metal by about 40 meV per Y atom), α-Ga, trigonal Te and orthorhombic S₈.", "No lower state came from starting with parallel spins."], "on_the_method": {"known_error": "On compounds with a large volume per atom in our tests, it missed measured formation enthalpies by 0.06 eV per atom and volumes by 1.7% on average. Its competing phases and elements may have used any of our builds. Put on one zero, their energies agreed within 0.13 meV per atom in nine of ten, but about one magnetic run in fifty ended in another state."}}, "run_times": {"relaxation_and_ground_state": ["The learned potential PET-MAD, first guess at the structure, which DFT may not use (12 atoms): 9 s on 4 vCPUs (AMD EPYC).", "r²SCAN+rVV10 single point, 2 runs (12 atoms): 16 s (96 k-points, light settings) and 19 s (32 k-points, spin-polarised) on 4 vCPUs (AMD EPYC).", "r²SCAN+rVV10 single point, 3 runs (12 atoms): from 12 s (96 k-points, spin-polarised, light settings) to 14 s (288 k-points) on 16 vCPUs (AMD EPYC), summing to 40 s.", "r²SCAN+rVV10 relaxation, 2 runs (12 atoms): 15 s (135 k-points, 5 steps) and 25 s (288 k-points, 4 steps) on 16 vCPUs (AMD EPYC).", "r²SCAN+rVV10 single point with band energies (12 atoms, 160 k-points, bands at 241 k-points): 26 s on 16 vCPUs (AMD EPYC).", "r²SCAN+rVV10 single point with density of states (12 atoms, 63 k-points, 504-point k-mesh for the density of states): 12 s on 16 vCPUs (AMD EPYC).", "r²SCAN+rVV10+SOC single point with density of states (12 atoms, 63 k-points, 504-point k-mesh for the density of states): 47 s on 16 vCPUs (AMD EPYC).", "Together these used 47 vCPU-minutes."]}}